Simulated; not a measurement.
{"formula": "Na2Mg(CO3)2", "space_group": "R-3", "property": "relaxed structure and ground state", "method": {"name": "PBE", "program": "dft", "in_general": "The crystal is relaxed with density functional theory in a plane-wave PAW code, using PBE, a GGA functional, with spin. DFT starts from a learned potential's guess (PET-MAD or PET-OMat) where that lies near the starting structure, and from the starting structure too where the guess goes far. A few collinear magnetic orders are tried wherever a moment survives, and the relaxation keeps the starting symmetry unless such an order lowers it. All this is at 0 K, for perfectly ordered crystals, without zero-point energy, spin–orbit coupling, a Hubbard U or long-range dispersion forces."}, "structure": {"cell": {"a": 4.992, "c": 16.669}, "sites": [["Na", "6c", 0, 0, 0.2012], ["Mg", "3a", 0, 0, 0], ["C", "6c", 0, 0, 0.409], ["O", "18f", 0.0442, 0.4533, 0.2564]], "relaxed_in": "PBE", "starting_structure": "a measured one from the Crystallography Open Database", "before_relaxation": {"space_group": "R-3", "cell": {"a": 4.942, "c": 16.406}, "sites": [["Na", "6c", 0, 0, 0.196], ["Mg", "3a", 0, 0, 0], ["C", "6c", 0, 0, 0.41], ["O", "18f", 0.0403, 0.4657, 0.2567]]}}, "values": {"volume_Å3_per_atom": 10.9, "density_g_per_cm3": 2.64, "formation_energy_eV_per_atom": -1.877, "band_gap_eV": 4.49, "least_direct_gap_eV": 4.57, "magnetic_order": "none"}, "measured": ["Measured at an unlisted temperature: a = 4.942 Å and c = 16.406 Å (American Mineralogist 58, 211, 1973; COD 9000298). The relaxed volume is 3.7% larger. In the measured cell, the relaxed fractional coordinates put every atom within 0.09 Å of its measured place."], "notes_on_the_results": {"notes": ["Relaxed Na₂Mg(CO₃)₂: space group R-3, 11 atoms in the primitive cell, 10.90 Å³ per atom, 2.64 g/cm³", "Neighbours: Na has 6 O (3 at 2.35 and 3 at 2.66 Å) [3 more O at 2.99 Å]. Mg has 6 O at 2.10 Å [MgO₆ octahedron, angles 87 to 93°]. C has 3 O at 1.30 Å. O has 1 C at 1.30 Å, 1 Mg at 2.10 Å and 2 Na at 2.35 and 2.66 Å. The shortest Na–Na distance is 3.10 Å and Na–Mg 3.35 Å.", "Formation energy: −1.877 eV per atom, from bcc Na (space group Im-3m), hcp Mg (space group P6_3/mmc), graphite (space group P6_3/mmc) and O₂ molecules.", "Magnetism: no moments survive from a start with parallel spins.", "Band gap (PBE): 4.49 eV, indirect, from the zone-boundary point k = (0.5, 0, 0.5) to Γ. The least direct gap is 4.57 eV, at Γ. Here k is in the reciprocal axes of the conventional cell."]}, "run_times": {"this_calculation": ["PBE single point, 2 runs (11 atoms): 8 s (320 k-points) and 9 s (98 k-points, spin-polarised) on 4 vCPUs (Intel Xeon).", "PBE relaxation (11 atoms, 98 k-points, 7 steps): 7 s on 4 vCPUs (Intel Xeon).", "PBE single point with band energies, 2 runs (11 atoms, 81 k-points): 6 s (bands at 25 k-points) and 8 s (bands at 98 k-points) on 4 vCPUs (Intel Xeon).", "Together these used 2.5 vCPU-minutes."]}}